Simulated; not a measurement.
{"formula": "V2O5", "space_group": "Pmmn", "property": "large polarons", "method": {"name": "r²SCAN+rVV10, by Fröhlich's model and Feynman's solution of it, from the band masses, the Born charges and the vibrations at Γ, with the response to a field in r²SCAN", "program": "dft", "known_error": "In our tests on six simple semiconductors and halides, the electrons' coupling lay within 20% of the value that follows from measurements in five (listed by Devreese, arXiv:cond-mat/0004497) and was half of it in CuCl (whose measured phonon we took from memory), and holes, edges of d or f bands and compounds of Pb, Bi or Po weren't tested."}, "notes": ["Masses are in electron masses, at the polar phonons' energy from each band edge, and α is the Fröhlich coupling. The model leaves out short-range forces, which can trap a carrier whatever its α.", "Here k is in the reciprocal vectors of the cell that is given.", "The remaining notes are on the crystal's structure and ground state.", "In our tests on thirteen oxides of pentavalent V, the gap in r²SCAN was from 13% narrower than the measured one to 30% wider, and more often wider."], "structure": {"origin_choice": 2, "cell": {"a": 3.535, "b": 11.563, "c": 4.222}, "sites": [["V", "4e", 0.25, 0.1018, 0.1119], ["O", "2a", 0.25, 0.25, 1.0065], ["O", "4e", 0.25, 0.1032, 0.4853], ["O", "4e", 0.25, 0.5687, 0.9962]], "relaxed_in": "r²SCAN+rVV10", "starting_structure": "a measured one from the Crystallography Open Database"}, "values": {"electron_frohlich_coupling": 2.8, "electron_polaron_binding_meV": 255, "electron_polaron_mass_m_e": 6.1, "hole_frohlich_coupling": 3.01, "hole_polaron_binding_meV": 283, "hole_polaron_mass_m_e": 6.8, "mean_longitudinal_polar_phonon_meV": 88}, "ground_state": {"method": "r²SCAN+rVV10", "program": "dft", "energy_above_hull_meV_per_atom": null, "magnetic_order": "none"}, "notes_on_the_results": {"notes": ["ε∞ is 5.26 and ε₀ is 18.1, and 1/ε∞ − 1/ε₀, as a mean over directions, is 0.128. The longitudinal polar modes that screen most lie between 49 and 132 meV.", "Electrons, at Γ: the conductivity mass is 3.3, and α uses ⟨√m⟩² = 3.0. Summed over the polar modes, α is 2.80, and with a mean phonon of 88 meV the length √(ħ/2mω) is 3.8 Å. The polaron is bound by 255 meV, and its mass is 6.1. By direction and band, the masses run from about 1.8 to 5.8 or more, so one mass stands for them only roughly. So heavy a carrier, with so short a length, may really be a small polaron, which this model doesn't describe.", "Holes, at a point near k = (0.47, 0, 0.5): the conductivity mass is 2.8, and α uses ⟨√m⟩² = 3.5, over 2 bands. Summed over the polar modes, α is 3.01, and with a mean phonon of 90 meV the length √(ħ/2mω) is 3.5 Å. The polaron is bound by 283 meV, and its mass is 6.8. With the band's anisotropy, the coupling adds to the polaron's mass, to first order, as α = 4.16 would in a round band. The bands' mixing, which is left out, would make the polaron heavier. By direction and band, the masses run from about 1.1 to 16 or more, so one mass stands for them only roughly. So heavy a carrier, with so short a length, may really be a small polaron, which this model doesn't describe. Another valley at the zone-boundary point k = (0, 0, 0.5), 0.13 eV further from the gap, is left out.", "Each band within 0.12 eV of an edge is calculated out to 0.4 Å⁻¹ from it, and interpolated smoothly between the calculated directions. The conductivity mass is from the carriers' mean squared speed in those bands, by Boltzmann's weights. Their kT is set to two fifths of the phonons' energy, so that a parabolic band's current would be carried at that energy.", "For the coupling and the range of masses, a band is taken as a parabola in each direction, which understates α and the polaron's mass where it flattens further out. Where it doesn't reach the phonons' energy, the parabola is fitted where it comes nearest to that, and is rough. In the coupling, a split-off band counts by its Boltzmann factor at 300 K, or is left out if it's over 0.04 eV away and flat in some direction. A polaron's mass is the conductivity mass times the factor that Feynman's whole solution gives for the ellipsoid that best fits its band."]}, "run_times": {"this_property": ["r²SCAN+rVV10 finite-difference Γ-point phonons with their ground state (14 atoms, 100 k-points): 3.3 min on 16 vCPUs (AMD EPYC).", "r²SCAN DFPT permittivity and Born charges with their ground state (14 atoms, 100 k-points, 400-point k-mesh for the field's response in a reduced basis): 73 s on 16 vCPUs (AMD EPYC).", "r²SCAN+rVV10 single point with band energies, 2 runs (14 atoms, 48 k-points): 4 s (bands at 56 k-points) and 4 s (bands at 99 k-points) on 16 vCPUs (AMD EPYC).", "r²SCAN+rVV10 single point with band energies, 28 runs (14 atoms, 48 k-points): from 5 s (bands at 1 k-point) to 61 s (bands at 169 k-points) on 4 vCPUs, summing to 7.0 min.", "Together these used 1.7 vCPU-hours."]}}